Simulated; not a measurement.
{"step": "C2H4* → CH2CH* + H*", "face": "Rh(111)", "about": "Part of a network of reactions for the thermal atomic layer deposition of Rh on itself. The slab was cut from the crystal at rev-vdW-DF2's lattice (a = 3.811 Å), and is 6.6 Å thick, with its lowest 50% of atoms held. In rev-vdW-DF2's tests of this slab with Cl, CO and an adatom, a finer k-mesh than the energies' moved an energy of adsorption by up to 0.01 eV (0.6%), a wider cell (where the site was the same) by 0.04 eV (2.1%), and more held layers by 0.06 eV (3.0%), where the percentages are of those energies' mean size. The clean slab has no moment in rev-vdW-DF2, but r²SCAN+rVV10 has a magnetic state that is 3 meV an atom lower, which isn't used.", "method": "Plane-wave PAW DFT in our DFT code. rev-vdW-DF2 made the structures and vibrations, from starts that learned potentials proposed, and r²SCAN+rVV10, optB88-vdW and RPBE are single points on those structures. optB88-vdW is close kin to rev-vdW-DF2, so their agreement shows little, and RPBE has no dispersion, so it binds large fragments too weakly. A star marks what is adsorbed. Each fragment is alone in its cell on a clean face, where a film that grows is crowded and rough. Energies are electronic, with no zero-point energy unless they say so. The slab is Rh64, with its lowest 32 atoms held, in a cell of 1.01 nm² by 22.5 Å, with a dipole correction. Its k-mesh is 2×2 shifted for structures and 3×3 shifted for energies, which are extrapolated from a Gaussian smearing of 0.2 eV. Each energy had a search for lower electronic states. rev-vdW-DF2's also tested for a magnet, and the other methods have spin only where it found one. Wavenumbers are with the slab held still, so by the reduced mass the stretch of a bond to one of its atoms is too low, by up to about half where that atom is much the lighter. Reactants and products are each at their lowest found, and apart, from runs that aren't among those timed here. Free molecules and solids were relaxed in rev-vdW-DF2 too, in cells and meshes of their own, and each method has one cutoff for them and the slab. Atoms count as bonded within 1.22 times the sum of their covalent radii plus 0.1 Å, and hollows of different stacking aren't told apart.", "search": "The learned potential PET-MAD began 18 scans and 40 guesses with the bonds half made, and refined the lowest, which it also tried at 24 other places. Another learned potential climbed from 32 copies of the lowest tops. DFT tried 3 of the lowest paths, and a lower one may exist. Moves between sites and conformers are taken to be faster than the step. One calculator jumped between all these structures, which is the likely cause of any warning on its trajectory's energy.", "known_errors": ["Against 15 barriers of small molecules on Ru, Rh, Ir and NiAl, derived from measurements (three are those of functionals that match molecular beams, one of them RPBE), the mean absolute error was 0.41 eV (46% of the mean size) in rev-vdW-DF2, 0.50 (55%) in r²SCAN+rVV10, 0.35 (39%) in optB88-vdW and 0.16 (18%) in RPBE. On average rev-vdW-DF2 put the 7 from the gas 0.56 eV (77%) too low, the 5 splittings on the surface 0.29 eV (31%) too low and the 3 recombinations 0.28 eV (22%) too high. In rev-vdW-DF2, 29 differences between them of over 0.2 eV (0.87 on average) were 58% off, and 86% had the right sign. So rev-vdW-DF2 missed our pass mark (0.2 eV and 25%, with differences under 50% off and 85% right in sign). RPBE met it. Trends between faces are barely tested. No measured case had a halogen, a precursor or a large ligand, or was on Mo or a silicide.", "A random 162 steps were searched again on PET-MAD alone, about three times as hard and from another seed. In rev-vdW-DF2 its top was over 0.1 eV lower (about 14% of a typical barrier) in 24, and that much higher in 11. Only 10 of the lower ones were converged saddles that lead to the products, and those were at most 0.5 eV lower.", "As a test of the program alone, VASP made r²SCAN+rVV10 single points on the same structures for 1099 steps of smaller fragments without spin. Its barriers differed from our DFT code's by a mean 0.004 eV (0.6% of their mean size), and by at most 0.03."], "outcome": "The top is a saddle that was converged on DFT's forces, with a negative curvature along its mode. DFT relaxations from its two sides gave the structures before and after it. Those could stop at 0.05 eV/Å, so either may be a shelf and no true minimum.", "top_above_the_reactants_eV": {"rev-vdW-DF2": 0.45, "r²SCAN+rVV10": 0.44, "optB88-vdW": 0.56, "RPBE": 0.62, "range": "0.18 eV, 35% of their mean size (0.12 eV without RPBE)"}, "top_above_the_free_molecule_eV": {"rev-vdW-DF2": -0.81, "r²SCAN+rVV10": -1.05, "optB88-vdW": -0.67, "RPBE": 0.1, "range": "1.15 eV, 175% of their mean size (0.38 eV without RPBE)", "signs": "differ, but only by RPBE's"}, "reaction_energy_eV": {"rev-vdW-DF2": -0.07, "r²SCAN+rVV10": -0.17, "optB88-vdW": 0.08, "RPBE": 0.13, "range": "0.30 eV, 267% of their mean size (0.25 eV without RPBE)", "signs": "differ"}, "rates": {"about": "By transition-state theory, at kT/h over the highest in free energy of the top and the two sides, with no tunnelling, diffusion or count of equivalent paths. Where two fragments meet, a constant is per site, and is to be multiplied by both coverages. The adsorbate's atoms vibrate harmonically on a rigid slab, with imaginary modes and those under 50 cm⁻¹ raised to that, which understates the entropy of what is loosely bound.", "°C": [200, 300, 400], "forward": {"rev-vdW-DF2_zero_point_change_to_the_top_eV": -0.17, "rev-vdW-DF2_prefactor_over_the_top_at_300_°C_per_s": "9.4e+11", "log10_rate_constant_per_s": {"rev-vdW-DF2": [9.0, 9.5, 9.9], "r²SCAN+rVV10": [9.0, 9.6, 10.0], "optB88-vdW": [7.8, 8.6, 9.1], "RPBE": [7.2, 8.0, 8.7], "range": [1.8, 1.6, 1.3], "range_without_RPBE": [1.2, 1.0, 0.9]}}, "backward": {"rev-vdW-DF2_zero_point_change_to_the_top_eV": 0.02, "rev-vdW-DF2_prefactor_over_the_top_at_300_°C_per_s": "8.8e+12", "log10_rate_constant_per_s": {"rev-vdW-DF2": [7.1, 8.2, 8.9], "r²SCAN+rVV10": [6.1, 7.3, 8.2], "optB88-vdW": [7.6, 8.6, 9.3], "RPBE": [7.5, 8.5, 9.2], "range": [1.5, 1.3, 1.1], "range_without_RPBE": [1.5, 1.3, 1.1]}}, "from_the_gas": {"about": "Of an ideal gas that is trapped at every collision, and then either leaves or takes this step, on 15 sites a nm².", "collisions_per_site_and_s_at_10_Pa": [15000.0, 14000.0, 13000.0], "log10_chance_per_collision": {"rev-vdW-DF2": [0.0, 0.0, 0.0], "r²SCAN+rVV10": [0.0, 0.0, 0.0], "optB88-vdW": [0.0, 0.0, 0.0], "RPBE": [-4.0, -3.9, -3.8], "range": [4.0, 3.9, 3.8], "range_without_RPBE": [0.0, 0.0, 0.0]}}}, "in_rev-vdW-DF2": {"apart": {"C2H4*": "C to 1 Rh (×2)", "CH2CH*": "C to 3 Rh; H to 1 Rh; C to 1 Rh", "H*": "H to 3 Rh"}, "along_the_path": {"before": {"eV_against_the_top_on_the_structures_mesh": -0.35, "parting_C4–H6_Å": 1.11, "bonded": "C to 1 Rh; C to 2 Rh"}, "top": {"eV_against_the_top_on_the_structures_mesh": 0.0, "parting_C4–H6_Å": 1.61, "bonded": "C to 1 Rh; C to 2 Rh; H to 1 Rh"}, "after": {"eV_against_the_top_on_the_structures_mesh": -0.53, "parting_C4–H6_Å": 2.98, "bonded": "C to 1 Rh; C to 2 Rh; H to 3 Rh"}}, "at_the_top": {"bonds_to_the_slab_Å": {"C1–Rh(s)": [2.1], "C4–Rh(s)": [2.08, 2.09], "H6–Rh(s)": [1.61]}, "own_bonds_Å": {"C1–H2": 1.1, "C1–H3": 1.1, "C1–C4": 1.47, "C4–H5": 1.1}, "bader_charge_e": -0.16, "bader_charges_e": {"C1": -0.1, "H2": 0.04, "H3": 0.04, "C4": -0.21, "H5": 0.07, "H6": 0.0}, "work_function_eV": {"clean": 5.43, "with_it": 4.98}, "d_band_centre_of_the_bonded_atoms_when_clean_eV": -1.77, "largest_move_of_a_slab_atom_Å": 0.14, "wavenumbers_cm-1": "762i 155 202 307 452 488 518 587 814 927 969 1053 1112 1372 1907 2926 2934 2996", "structure_Å": "C1 0.00 0.00 2.06; H2 -0.18 -0.95 2.59; H3 0.81 0.58 2.52; C4 -1.21 0.74 1.70; H5 -2.02 0.89 2.44; H6 -0.84 2.31 1.73; Rh(s) 0.63 -0.32 0.09; Rh(s) -2.10 -0.27 0.10; Rh(s) -0.77 2.06 0.14"}}, "notes": ["No barrier was sought between the gas and its adsorbed state."], "run_times": ["a search for a fragment's poses with the learned potential PET-MAD (70 atoms): 97 s on 16 vCPUs (AMD EPYC).", "a search for a step's saddles with the learned potential PET-MAD (70 atoms): 519 s on 16 vCPUs (AMD EPYC).", "rev-vdW-DF2 search for a saddle and its ends in our DFT code, with the learned potential PET-MAD choosing the steps, 2 runs (70 atoms): 347 to 518 s each on 16 vCPUs (AMD EPYC).", "rev-vdW-DF2 relaxation of a slab in our DFT code (64 atoms): 27 s on 16 vCPUs (AMD EPYC).", "rev-vdW-DF2 single point on a slab in our DFT code, with a search for lower electronic states, 3 runs (64 to 70 atoms): 21 to 254 s each on 16 vCPUs (AMD EPYC).", "r²SCAN+rVV10 single point on a slab in our DFT code, with a search for lower electronic states, 2 runs (64 to 70 atoms): 103 to 136 s each on 16 vCPUs (AMD EPYC).", "optB88-vdW single point on a slab in our DFT code, with a search for lower electronic states, 2 runs (64 to 70 atoms): 43 s each on 16 vCPUs (AMD EPYC).", "RPBE single point on a slab in our DFT code, with a search for lower electronic states, 2 runs (64 to 70 atoms): 26 to 34 s each on 16 vCPUs (AMD EPYC).", "searches for saddles and their ends with a learned potential, and not DFT (70 atoms): 15 s on one shared H100.", "rev-vdW-DF2 force constants of an adsorbate by finite differences in our DFT code (70 atoms): 358 s on 16 vCPUs (AMD EPYC)."]}